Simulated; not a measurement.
{"formula": "Pb3WO6", "space_group": "P2_1/c", "property": "Bader charges", "method": {"name": "r²SCAN+rVV10, with Bader's analysis of the density", "program": "our DFT code", "known_error": "In our tests on over 100 crystals, our DFT code's and VASP's mean charges of an element differed by 0.01 e in the median, and by about 0.3 e at most, in perchlorates, where our DFT code's match a calculation with all the electrons."}, "notes": ["Sites are numbered by element in the order of the structure's list, and are given only where an element's atoms differ by 0.05 e or more.", "A Bader charge is not an oxidation state: in a salt it's usually smaller, and in an alloy it also counts how the atoms share the space.", "Our own script averages the atoms' charges, and gives any maximum of the density on a bond between two like atoms of a non-metal or metalloid to those atoms.", "The values leave out spin–orbit coupling.", "The remaining notes are on the crystal's structure and ground state.", "A real form can lie above another if it is made at high pressure or temperature. DFT can also misrank two forms, as r²SCAN puts rutile above anatase, and hcp Co above bcc.", "The gap in r²SCAN+rVV10 is typically 20 to 30% too narrow, by our tests.", "With spin–orbit coupling a gap in r²SCAN+rVV10 is usually too narrow, so it needn't be nearer the real one than the gap without."], "caution": "The crystal's structure or ground state is in some doubt; see the notes after the results.", "values": {"mean_charges_e": {"Pb": 1.35, "W": 3.07, "O": -1.19}, "charges_of_unlike_sites_e": {"Pb1": 1.28, "Pb2": 1.37, "Pb3": 1.42, "O1": -1.24, "O2": -1.24, "O3": -1.17, "O4": -1.17, "O5": -1.24, "O6": -1.09}, "mean_basin_volumes_Å3": {"Pb": 25.4, "W": 9.1, "O": 14.1}}, "structure": {"cell": {"a": 7.912, "b": 8.583, "c": 10.009, "beta": 93.29}, "sites": [["Pb", "4e", -0.0054, 0.2007, 0.502], ["Pb", "4e", 0.2278, 0.5045, 0.7374], ["Pb", "4e", 0.2874, -0.0345, 0.7867], ["W", "4e", 0.4907, 0.6932, 0.0107], ["O", "4e", 0.0434, -0.0042, 0.6412], ["O", "4e", 0.2629, 0.6745, 0.9069], ["O", "4e", 0.3052, 0.1889, 0.3879], ["O", "4e", 0.3571, 0.7533, 0.1483], ["O", "4e", 0.448, 0.0328, 0.6124], ["O", "4e", 0.5433, 0.6366, 0.4211]], "relaxed_in": "r²SCAN+rVV10", "starting_structure": "a calculated one from the Materials Project"}, "ground_state": {"method": "r²SCAN+rVV10", "program": "our DFT code", "energy_above_hull_meV_per_atom": 45, "magnetic_order": "none"}, "notes_on_the_results": {"notes": ["The remaining notes are on the crystal's structure and ground state.", "The crystal's relaxation moved far from the starting structure.", "The crystal's strongest bonds, judged by their lengths, formed chains before its relaxation, and now form a three-dimensional network.", "The crystal lies 45 meV per atom above another structure of this formula, one built by analogy with a form of Pb₃UO₆, in space group Pna2_1.", "The ground state's band edges weren't searched for again with spin–orbit coupling, so its gap with that may be too wide."]}, "run_times": {"this_property": ["Our DFT code, r²SCAN+rVV10 single point with Bader charges (40 atoms, 60 k-points): 44 s on 16 vCPUs (AMD EPYC)."]}}